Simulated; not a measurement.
{"formula": "CsOH·3H2O", "space_group": "P2_1/c", "property": "lattice thermal conductivity", "of": {"temperature_K": 300}, "method": {"name": "the phonons' Boltzmann equation with three-phonon, four-phonon and isotope scattering, and wave-like tunnelling between branches, on forces from r²SCAN+rVV10", "program": "The DFT code, phono3py 4.13 and FourPhonon 1.3, with our own scripts for the force constants", "known_error": "In our tests near 300 K, some in PBEsol, crystals that were too anharmonic for this method or had imaginary modes came out at 0.3 to 4 times the measured value."}, "notes": ["An element's sites are numbered in the order in which the structure lists them.", "Wavevectors q are in the reciprocal axes of the conventional cell.", "The remaining notes are on the crystal's structure and ground state.", "The gap in r²SCAN+rVV10 is typically 20 to 30% too narrow, by our tests."], "caution": "Some of these results are doubtful; see the notes after them.", "values": {"conductivity_W_per_m_K": null}, "structure": {"cell": {"a": 8.597, "b": 5.923, "c": 12.125, "beta": 127.78}, "sites": [["Cs", "4e", 0.1822, 0.1578, 0.2428], ["O", "4e", 0.002, 0.7067, 0.0973], ["O", "4e", 0.2696, 0.6281, 0.4361], ["O", "4e", 0.3042, 0.5345, 0.111], ["O", "4e", 0.4957, 0.1831, 0.1369], ["H", "4e", 0.1129, 0.1207, 0.4807], ["H", "4e", 0.1152, 0.6448, 0.1048], ["H", "4e", 0.3013, 0.6491, 0.0518], ["H", "4e", 0.3419, 0.5129, 0.5102], ["H", "4e", 0.3532, 0.6577, 0.4073], ["H", "4e", 0.4294, 0.6295, 0.263], ["H", "4e", 0.4235, 0.1724, 0.6268]], "relaxed_in": "r²SCAN+rVV10", "starting_structure": "a measured one from the Crystallography Open Database"}, "ground_state": {"method": "r²SCAN+rVV10", "program": "dft", "energy_above_hull_meV_per_atom": 0, "magnetic_order": "none"}, "notes_on_the_results": {"notes": ["The conductivity isn't settled, since at 300 K the calculated widths of its phonons are on average 40.5% of their frequencies, counting none as over 100%, and we trust this perturbation theory only up to 8%. Without four-phonon scattering, whose calculated rates are unsure once they are so high, the mean width would be 10.9%. The fitted force constants give no imaginary phonon.", "Much of the heat would pass by tunnelling between modes, which this method overestimates in a crystal of weakly bound layers, chains or molecules. The solution itself came to 2.99 W/(m K), as a mean over directions. That and the figures below may be far off, and count as no values. In our tests, crystals that were too anharmonic mostly came out at 0.4 to 0.9 times their measured conductivities, but CuI at 4 times. The force constants were fitted to the forces in 70 randomly displaced supercells, with Born charges found by perturbation theory with r²SCAN.", "By direction, the solution came to 2.90 W/(m K) along a, 2.81 along b and 3.39 along c, and its principal values are 2.76, 2.81 and 3.41. The lowest lies 10° from the normal to b and c. The lowest isn't settled, since much of it is tunnelling between modes, which this method overestimates across weakly bound layers or chains. The middle principal value, 2.81, may be too high, since 98% of it is tunnelling between modes, which this method overestimates across weakly bound chains or molecules.", "The heat capacity is 1.92 MJ/(m³ K). In displacements as large as classical thermal motion's, the cubic forces are 23% of the harmonic ones. The strongest bonds set that figure, which says little of a loosely held atom. Over all the modes, most of which carry little heat, the phonons' widths are on average 40.5% of their frequencies, and would be 10.9% without four-phonon scattering. Four-phonon collisions make 47% of the scattering of those that carry the heat.", "Half of the heat is carried by phonons below 40 cm⁻¹, and nine tenths below 342, in a spectrum that reaches 3529 and whose widest gap runs from 1741 to 2550. Half is carried by free paths of over 0.28 nm, in modes that hold 5.0% of the heat capacity. Half is carried by phonons that are faster than 1.0 km/s, and half by those that live longer than 0.38 ps. These medians follow whichever modes still carry the heat, so more scattering can raise them.", "By frequency, in steps of 50 cm⁻¹ from zero, the shares of the heat are 55, 8, 5, 5, 5, 6, 6, 4 and 4%, with 2% above 450. By branch, counted from the lowest at each wavevector, the first 6 carry 15, 21, 8, 3, 2 and 1%, and the other 138 together 50%.", "These are the 8 modes with the largest shares of the heat on this mesh of 105 wavevectors, each with its number of equivalent wavevectors, its frequency, speed and lifetime, and their joint share: branch 2 at q = (1/5, 0, 0), ×2, 15 cm⁻¹, 1.5 km/s, 5.5 ps, 7.6%; branch 1 at q = (1/5, 1/7, 0), ×4, 14 cm⁻¹, 1.4 km/s, 2.0 ps, 3.6%; branch 2 at q = (0, 1/7, 0), ×2, 14 cm⁻¹, 1.5 km/s, 3.3 ps, 3.5%; branch 3 at q = (0, 1/7, 0), ×2, 26 cm⁻¹, 2.7 km/s, 1.00 ps, 3.3%; branch 1 at q = (0, 0, 1/3), ×2, 18 cm⁻¹, 1.4 km/s, 2.9 ps, 3.3%; branch 2 at q = (1/5, 1/7, 0), ×4, 17 cm⁻¹, 1.4 km/s, 1.9 ps, 3.2%; branch 1 at q = (0, 1/7, 1/3), ×4, 15 cm⁻¹, 1.2 km/s, 0.95 ps, 1.2%; branch 1 at q = (1/5, 1/7, −1/3), ×4, 15 cm⁻¹, 1.4 km/s, 0.63 ps, 1.1%. The modes nearest Γ also stand for the longer waves that the mesh misses, so their shares, and those of the lowest frequencies, depend on the mesh. The four-phonon rates are sampled at random, so the lifetime and share of a mode that is scattered mostly that way can be far off.", "It would be 3% higher without four-phonon scattering, the same with one isotope of each element, and the same by relaxation times. Tunnelling between modes gives 98% of it, or 2.9 W/(m K), which is left out of the shares of the heat above. In grains of 100 nm, whose walls scatter every phonon, it is 2.99 W/(m K), or 100% as much. That includes 2.9 W/(m K) of tunnelling, which was calculated again with the walls' scattering added to the modes' widths. Of the heat in those grains, tunnelling aside, half is carried below 42 cm⁻¹ and nine tenths below 344, and the lowest three branches carry 43%. Tunnelling isn't calculated again for the mean values without four-phonon scattering and with one isotope of each element, but is held at 2.9 W/(m K).", "By the fitted force constants, the lowest optical mode at Γ is 33 cm⁻¹, with 59% of its kinetic energy on Cs and 37% on O (15% on O4); and the lowest mode of the waves that double the cell, at q = (1/2, 0, 1/2), is 19 cm⁻¹, with 64% of its kinetic energy on Cs and 33% on O (10% on O2). Under 40 cm⁻¹ the fit can be off by tens of cm⁻¹, and can hide a weak instability. A mode can be low because its atoms are heavy, so these shares needn't show which atom is held most loosely.", "At 300 K its phonons are strongly damped. Heat then also shifts their frequencies, which is left out, and can change the value by a third or more. The widths and the four-phonon share may be too high, and the conductivity too low, since the crystal has stiff bonds, with phonons up to 3529 cm⁻¹, and where such bonds swing, as in a molecular ion, this method can overstate four-phonon scattering. Hydrogen's zero-point motion is large, and its effect on the force constants is left out. In our test, r²SCAN gave LiH 1.5 times its measured conductivity, and NaH 3 times a pressed pellet's.", "In its harmonic spectrum, by frozen waves, a mode at Γ or on the zone's boundary is too soft, beside the calculation's noise, to be sure of its frequency or that it's real.", "The remaining notes are on the crystal's structure and ground state.", "Its volume ends 6% smaller than in the measured structure from which it began. The calculation leaves out thermal and zero-point expansion."]}, "run_times": {"this_property": ["Drawing of randomly displaced supercells: 9 s on 4 vCPUs (Intel Xeon).", "r²SCAN+rVV10 single point, 74 runs: from 7 s (144 atoms, 2 k-points) to 77 s (240 atoms, 4 k-points) on 16 vCPUs (Intel Xeon), summing to 33 min.", "r²SCAN DFPT permittivity and Born charges with their ground state (48 atoms, 24 k-points, further k-points of its own for the field's response): 58 s on 16 vCPUs (Intel Xeon).", "phono3py and FourPhonon, phonon Boltzmann transport with three-phonon scattering and randomly sampled four-phonon processes, after a fit of force constants to given forces (48 atoms, 105 three-phonon q-points): 21 min on 16 vCPUs (Intel Xeon).", "Together these used 15 vCPU-hours."]}}